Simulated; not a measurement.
{"formula": "Ca3AlN3", "space_group": "P2_1/c", "property": "point defect", "of": {"defect": "N on Al's site"}, "method": {"name": "r²SCAN supercell at one k-point, searched from several starting structures in PBEsol, relaxed in VASP, given its energies by single points in our DFT code, corrected for its size, and set against HSE06's band edges", "program": "VASP 6.6.1 for the supercells' structures, with our DFT code for their energies, our DFT code for the band edges and the permittivity, and pydefect 0.10.1 for the correction", "known_error": "This sort of defect wasn't checked systematically, but donors' levels deeper than 0.1 eV were 0.4 eV from measured ones on average, and anion vacancies' 0.6 eV; formation energies were 0.5 eV off for Schottky and Frenkel pairs, nearly all in halides, and a like calculation of neutral oxygen vacancies was 0.8 eV off. All those tests but the oxygen vacancies' had VASP's energies for the supercells, and not our DFT code's. The cells weren't relaxed again in our DFT code, which would usually change the energies only slightly. A capture's relaxation and emission peak are more sensitive to that."}, "notes": ["Charges from +2 to −4 were calculated, in a supercell of 112 atoms whose images lie 12.2 Å apart. There, at one mean-value k-point, away from Γ, VASP relaxed 30 defect structures with PBEsol, and then, with r²SCAN, the best at each charge that the defect held. A relaxation stops, often at its first step in the second functional, once it is predicted to gain under 4 meV more in the first or 8 meV in the second, and that gain is counted. One that runs out of steps may have up to 50 meV left. The size correction (after Kumagai and Oba) uses a static permittivity of 15 to 22 by axis.", "The remaining notes are on the crystal's structure and ground state.", "The gap in r²SCAN is typically 20 to 30% too narrow, by our tests."], "caution": "Some of these results are doubtful; see the notes after them.", "structure": {"cell": {"a": 6.854, "b": 6.099, "c": 9.761, "beta": 93.83}, "sites": [["Ca", "4e", 0.076, 0.1419, 0.1495], ["Ca", "4e", 0.3529, 0.7175, 0.8047], ["Ca", "4e", 0.3729, 0.2069, 0.9238], ["Al", "4e", 0.1601, 0.5904, 0.0601], ["N", "4e", 0.1033, 0.0389, 0.3823], ["N", "4e", 0.2585, 0.6242, 0.5288], ["N", "4e", 0.3397, 0.0685, 0.6762]], "relaxed_in": "r²SCAN", "starting_structure": "a calculated one from the Materials Project"}, "values": {"host_band_gap_eV": 3.64, "stable_charges": null, "transition_levels": [{"charges": "+2/0", "above_valence_band_eV": null, "below_conduction_band_eV": null}, {"charges": "0/-1", "above_valence_band_eV": null, "below_conduction_band_eV": null}, {"charges": "-1/-2", "above_valence_band_eV": 1.76, "below_conduction_band_eV": 1.88}, {"charges": "-2/-3", "above_valence_band_eV": 2.56, "below_conduction_band_eV": 1.08}, {"charges": "-3/-4", "above_valence_band_eV": 2.76, "below_conduction_band_eV": 0.88}], "formation_energy_with_fermi_level_at_valence_band_top_eV": {"+2": 1.68, "+1": 3.51, "0": null, "-1": 6.3, "-2": 8.05, "-3": 10.62, "-4": 13.38}, "formation_energy_with_fermi_level_in_mid_gap_eV": null, "growth_for_these_energies": {"favours_the_defect": "most", "chemical_potentials_from_elements_at_0_K_eV": {"N": -1.03, "Al": -2.67}, "in_equilibrium_with": ["N₂ gas at 1000 K and 1 bar", "solid Ca₃N₂ from the Materials Project"]}, "opposite_growth": {"chemical_potentials_from_elements_at_0_K_eV": {"N": -1.68, "Al": -1.91}, "in_equilibrium_with": ["solid Ca₃Al₂N₄ from the Materials Project", "solid Ca₂N from the Materials Project"], "adds_to_formation_energy_eV": 1.41}, "unpaired_electrons": {"+2": 0, "0": 0, "-1": 1, "-2": 2, "-3": 1, "-4": 0}, "capture_of_a_carrier": {"charge_before": 1, "captures": "hole", "zero_phonon_line_eV": 1.83, "relaxation_energy_eV": 0.71, "mean_phonon_energy_meV": 78, "huang_rhys_factor": 9.1, "classical_barrier_to_nonradiative_capture_eV": 0.44, "emission_peak_if_radiative_eV": 1.12, "emission_width_at_300_K_eV": 0.58}}, "ground_state": {"method": "r²SCAN", "program": "our DFT code", "energy_above_hull_meV_per_atom": 0, "magnetic_order": "none"}, "notes_on_the_results": {"notes": ["Aligned by the mean electrostatic potential, HSE06's valence-band top lies 0.52 eV below r²SCAN's, and its conduction-band bottom 0.01 eV above r²SCAN's, whose gap is 3.10 eV with the supercell's settings. Unless it is said below, a deep level stays put while those edges move, so its depth changes by that edge's shift.", "The formation energies and levels are from single points in our DFT code with r²SCAN, at the same k-point, on the structures that VASP relaxed: the perfect cell's and the defect's at charges of +2, +1, 0, −1, −2, −3 and −4, and also as the trapped hole distorts it. The elements' energies are our DFT code's too, as the chemical potentials are. The structures, the spins, the orbitals that decide which states count and the relaxation that follows a capture are VASP's. So are r²SCAN's own gap and band edges above, and the energy by which the perfect crystal traps a carrier, which therefore compares only roughly with the energies here.", "At a charge of +2, it has 3 N at 1.34 to 1.38 Å, where Al had 4 N at 1.88 to 1.95 Å (of which 1 N is now 3.02 Å away), and lies 0.8 Å off the site, and one N atom has moved 0.7 Å off its site. At a charge of −1, with one unpaired electron and 71% of the atoms' spin on two N, it has 1 N at 1.24 Å, where Al had 4 N at 1.88 to 1.95 Å (of which 3 N are now 2.62 to 3.73 Å away), and lies 1.7 Å off the site. At a charge of −2, with two unpaired electrons and 76% of the atoms' spin on two N, it has 1 N at 1.29 Å, where Al had 4 N at 1.88 to 1.95 Å (of which 3 N are now 2.94 to 3.77 Å away), and lies 1.8 Å off the site, and one Ca atom has moved 0.7 Å towards the defect's site. At a charge of −3, with one unpaired electron and 78% of the atoms' spin on two N, it has 1 N at 1.35 Å, where Al had 4 N at 1.88 to 1.95 Å (of which 3 N are now 3.07 to 3.76 Å away), and lies 1.9 Å off the site, and one Ca atom has moved 1.1 Å towards the defect's site. At a charge of −4, it has 1 N at 1.44 Å, where Al had 4 N at 1.88 to 1.95 Å (of which 3 N are now 3.11 to 3.76 Å away), and lies 1.9 Å off the site, and one Ca atom has moved 1.2 Å towards the defect's site.", "At a charge of +1 the defect can capture a hole from the valence-band top, which frees 1.83 eV. The atoms then move, by 1.8 amu^½ Å in mass-weighted distance, and give 0.71 eV to phonons, so the emission peaks at 1.12 eV. Of that relaxation, 0.20 eV is the correction for the cell's size, mostly for the ions' polarisation beyond it. The motion and its forces are only those within the cell. By the forces that set off that motion, the phonons' mean energy is 78 meV, and so the Huang–Rhys factor is 9.1. That makes the band 0.55 eV wide at half its height in the cold, and 0.58 eV at 300 K. The two states' parabolas cross 0.44 eV up, which is the classical barrier to capture without light. Any error in HSE06's gap passes into these energies. This capture is at the level (+2/+1), 1.83 eV above the valence-band top and 1.81 eV below the conduction-band bottom. That isn't among the levels above, since the state at a charge of +1 misses being stable by 0.29 eV where it comes nearest. In that state, with one unpaired electron and 52% of the atoms' spin on one N, it has 3 N at 1.39 to 1.44 Å, where Al had 4 N at 1.88 to 1.95 Å (of which 1 N is now 3.03 Å away), and lies 0.8 Å off the site, and one N atom has moved 0.8 Å off its site. Stiff modes rule the phonons' mean energy, so the Huang–Rhys factor is a lower bound. The hole is taken from its band's edge, though by this method it first traps itself in this crystal, by 0.31 eV, which would lower the zero-phonon line by as much. In our tests in GaN, this method's emission peaks were 0.15 to 0.9 eV too low.", "The closed shell at a charge of 0 came out unstable beside a stable open one, from whose structure it wasn't started. So a lower form or spin of it may have been missed, and its energy and levels aren't settled. That charge may be the lowest in mid-gap, so the energy there isn't settled.", "These numbers aren't settled, and are only for information. The charges that came out stable are +2, −1, −2, −3 and −4. With the Fermi level at the valence-band top, the formation energy came out at 4.92 eV at a charge of 0. Counted from the valence-band top, the runs put the level (+2/−1) at 1.54 eV. In mid-gap the formation energy came out at 4.41 eV.", "N₂ is taken as no richer than at 1000 K and 1 bar, and all else is at 0 K. With the Fermi level less than 0.30 eV below the conduction-band bottom its energy is below zero, so it would form until it had pushed the Fermi level back.", "The size correction reaches 1.7 eV, so the energy at a charge of −4 is less sure. The charge −3 is stable by only 0.10 eV, which is within this method's error, so it may not be stable at all. Its structure at a charge of 0 isn't described here, and may differ by bonds that are broken or made. Each charge's spin was chosen at a k-point that splits degenerate levels, and in PBEsol unless another came close there, so a higher one may be the true one. Only the nearest neighbours are listed, so longer bonds may be left out. HSE06 often makes so wide a gap too narrow, by a few tenths of an eV or, in the widest, by over 2 eV, so levels may lie further from one edge or both than is given, and one just inside the true gap may be missed. The edges' error also passes into the formation energies of charged states, and of those with a shallow or localised carrier."]}, "run_times": {"this_property": ["Our DFT code, r²SCAN single point (28 atoms, 24 k-points): 16 s on 4 vCPUs (AMD EPYC).", "Our DFT code, HSE06 single point with band energies (28 atoms, 18 k-points, bands at 6 k-points): 2.1 min on 16 vCPUs (AMD EPYC).", "Our DFT code, r²SCAN single point with band energies (28 atoms, 48 k-points, bands at 4 k-points): 11 s on 16 vCPUs (AMD EPYC).", "Our DFT code, r²SCAN DFPT Γ-point phonons, permittivity and Born charges with their ground state (28 atoms, 24 k-points, further k-points of its own for the field's response): 81 s on 16 vCPUs (AMD EPYC).", "pydefect, finite-size charge corrections, 44 runs: 1 to 6 s each on 4 vCPUs, summing to 2.0 min.", "Our DFT code, r²SCAN single point, 9 runs (112 atoms, 1 k-point): from 34 s to 4.4 min (spin-polarised, charged cell) on 4 vCPUs (Intel Xeon), summing to 21 min.", "Our DFT code, r²SCAN single point with band energies (28 atoms, 48 k-points, bands at 14 k-points): 60 s on 4 vCPUs (Intel Xeon).", "Its runs, timed or not, include those on the perfect crystal, and any on an element, but not those behind its hull of competing phases."]}}